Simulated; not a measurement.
{"formula": "KTl2InF6", "space_group": "I4/m", "property": "spin–orbit splittings at the band edges", "method": {"name": "r²SCAN with spin–orbit coupling", "program": "dft", "known_error": "In our tests on 11 semiconductors with no atom heavier than tellurium, r²SCAN's split-off energies were typically 5% under the measured ones (in Carrier and Wei, arXiv:cond-mat/0403409), while its gaps are usually too narrow, and its spin splittings have had only one test against measurement (Sakano et al., arXiv:1205.3005)."}, "notes": ["The bands, and so the gap, were made self-consistent with spin–orbit coupling, with no atom moved.", "The crystal has an inversion, which with time reversal keeps every level twofold, so no band's spins are split.", "Coordinates of k are in the reciprocal axes of the conventional cell.", "The remaining notes are on the crystal's structure and ground state.", "Without spin–orbit coupling, the gap in r²SCAN of a halide of Tl or Pb is typically about 10% too narrow.", "With spin–orbit coupling a gap in r²SCAN is usually too narrow, so it needn't be nearer the real one than the gap without."], "structure": {"cell": {"a": 6.312, "c": 9.26}, "sites": [["K", "2a", 0, 0, 0], ["Tl", "4d", 0, 0.5, 0.25], ["In", "2b", 0, 0, 0.5], ["F", "4e", 0, 0, 0.2751], ["F", "8h", 0.2059, 0.3508, 0]], "relaxed_in": "r²SCAN", "starting_structure": "a calculated one, made by putting other elements into a structure from the Materials Project or the Crystallography Open Database and relaxing it with the learned potential PET-OMat"}, "values": {"r²SCAN_gap_without_the_coupling_eV": 4.43, "r²SCAN_gap_with_the_coupling_eV": 4.24, "valence_top_at": "zone-boundary point k = (0.5, 0.5, 0)", "conduction_bottom_at": "zone-boundary point k = (0.5, 0.5, 0)", "valence_spin_splitting_meV": 0, "valence_spin_splitting_coefficient_α_eV_Å": 0, "conduction_spin_splitting_meV": 0, "conduction_spin_splitting_coefficient_α_eV_Å": 0}, "ground_state": {"method": "r²SCAN", "program": "dft", "energy_above_hull_meV_per_atom": 0, "magnetic_order": "none"}, "notes_on_the_results": {"notes": ["Without the coupling, neither edge is a threefold level that lies clear of the other bands, so no split-off energy is given."]}, "run_times": {"this_property": ["r²SCAN+SOC single point with band energies (10 atoms, 4×4×4 k-mesh, with a search for the band edges over many further k-points): 9 s on 16 vCPUs (Intel Xeon)."]}}